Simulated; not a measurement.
{"formula": "Mn6(P3O10)(P2O7)2", "space_group": "P2_1/m", "property": "band gap", "method": {"name": "HSE06, without phonons or spin–orbit coupling", "program": "dft", "known_error": "In our tests HSE06 and r²SCAN disagreed on which magnets are half-metals, as on Co₂MnSi and Co₂FeSi, and we have no test of one spin's gap against measurement."}, "notes": ["HSE06 exaggerates a metal's splitting of the spins, and can make a half-metal of one that really has no such gap, or no moments.", "The calculation keeps the crystal's symmetry, so it could miss a gap that needs orbitals or charges to order, or atoms to pair.", "The remaining notes are on the crystal's structure and ground state.", "r²SCAN+U can choose the wrong magnetic order, or give one to a crystal that really has none."], "caution": "The crystal's structure or ground state is in some doubt; see the notes after the results.", "values": {"band_gap_eV": 0.0, "gap_of_one_spin_eV": 7.08, "sizes_of_the_largest_moments_within_atomic_spheres_μB": {"Mn": 4.2}}, "structure": {"cell": {"a": 5.354, "b": 26.887, "c": 6.469, "beta": 107.47}, "sites": [["Mn", "4f", 0.142, 0.1858, 0.2885], ["Mn", "4f", 0.2081, 0.0499, 0.6868], ["Mn", "4f", 0.1931, 0.6005, 0.0817], ["P", "2e", 0.5693, 0.25, 0.0995], ["P", "4f", 0.2674, 0.1693, 0.8155], ["P", "4f", 0.3038, 0.0245, 0.204], ["P", "4f", 0.3121, 0.6077, 0.6202], ["O", "2e", 0.3848, 0.25, 0.2354], ["O", "2e", 0.8601, 0.25, 0.2108], ["O", "4f", 0.086, 0.1659, 0.9586], ["O", "4f", 0.1394, 0.1928, 0.5999], ["O", "4f", 0.1353, 0.0477, 0.9928], ["O", "4f", 0.1669, 0.0259, 0.3774], ["O", "4f", 0.1348, 0.5941, 0.3934], ["O", "4f", 0.1479, 0.6248, 0.7636], ["O", "4f", 0.4053, 0.1199, 0.8059], ["O", "4f", 0.404, 0.5272, 0.1717], ["O", "4f", 0.427, 0.5549, 0.7226], ["O", "4f", 0.4688, 0.1415, 0.3837], ["O", "4f", 0.5141, 0.2035, 0.9443]], "relaxed_in": "r²SCAN+U (U = 1.7 eV on Mn)", "starting_structure": "a calculated one from the Materials Project"}, "ground_state": {"method": "r²SCAN+U", "program": "dft", "energy_above_hull_meV_per_atom": 3, "band_gap_eV": 0.0, "magnetic_order": "ferromagnetic", "kind_of_order_is_decided_in_this_method": false}, "notes_on_the_results": {"notes": ["It is a half-metal in HSE06: the minority spin has a gap of 7.08 eV, with the Fermi level about 2.0 eV above the gap's lower edge.", "In r²SCAN+U it is a half-metal too.", "The remaining notes are on the crystal's structure and ground state.", "The magnetic order is undecided, since the lowest states are too close to rank with confidence.", "The ground state's Fermi level lies about 0.2 eV below a gap of about 3.8 eV, with 2 holes between them for every 74 atoms. A functional without exact exchange, or a high symmetry, can spread out a carrier that the real crystal traps.", "The crystal comes out as a metal with its U, which suits insulators: a U favours moments, and an order of charges or orbitals that would open a gap can be missed."]}, "run_times": {"this_property": ["HSE06 single point with band energies, 2 runs (74 atoms, 9 k-points, bands at 3 k-points, spin-polarised): 77 s to 1.9 min each on 32 vCPUs.", "PBEsol+U single point, 2 runs (74 atoms, 6 k-points, spin-polarised): 9 to 13 s each on 16 vCPUs (AMD EPYC).", "PBEsol+U search for the lowest filling of the orbitals (74 atoms, 6 k-points, spin-polarised, light settings): 55 s on 16 vCPUs (AMD EPYC).", "Together these used 2.1 vCPU-hours."]}}